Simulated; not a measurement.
{"formula": "RbKP3", "space_group": "Fmmm", "property": "Bader charges", "method": {"name": "r²SCAN+rVV10, with Bader's analysis of the density", "program": "our DFT code", "known_error": "In our tests on over 100 crystals, our DFT code's and VASP's mean charges of an element differed by 0.01 e in the median, and by about 0.3 e at most, in perchlorates, where our DFT code's match a calculation with all the electrons."}, "notes": ["A Bader charge is not an oxidation state: in a salt it's usually smaller, and in an alloy it also counts how the atoms share the space.", "Our own script averages the atoms' charges, and gives any maximum of the density on a bond between two like atoms of a non-metal or metalloid to those atoms."], "caution": "The crystal's structure or ground state is in some doubt; see the notes after the results.", "values": {"mean_charges_e": {"Rb": 0.79, "K": 0.79, "P": -0.52}, "mean_basin_volumes_Å3": {"Rb": 30.3, "K": 21.5, "P": 32.0}}, "structure": {"cell": {"a": 8.501, "b": 9.416, "c": 14.841}, "sites": [["Rb", "8f", 0.25, 0.25, 0.25], ["K", "8h", 0, 0.2299, 0], ["P", "8i", 0, 0, 0.355], ["P", "16n", 0.2199, 0, 0.4274]], "relaxed_in": "r²SCAN+rVV10", "starting_structure": "a calculated one, made by putting other elements into a structure from the Materials Project or the Crystallography Open Database and relaxing it with the learned potential PET-OMat"}, "ground_state": {"method": "r²SCAN+rVV10", "program": "our DFT code", "energy_above_hull_meV_per_atom": 0, "magnetic_order": "none"}, "notes_on_the_results": {"notes": ["The remaining notes are on the crystal's structure and ground state.", "At its size, the gap in r²SCAN+rVV10 is typically 20 to 40% too narrow, by our tests, and can be under half the real one."]}, "run_times": {"this_property": ["Our DFT code, r²SCAN+rVV10 single point with Bader charges (10 atoms, 147 k-points): 32 s on 4 vCPUs (Intel Xeon)."]}}